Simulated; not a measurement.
{"formula": "Sc5Zr3", "space_group": "Cmmm", "property": "optical response and colour of a metal", "method": {"name": "r²SCAN", "program": "dft", "known_error": "In our tests on 21 metals, its reflectance near 633 nm missed the measured one by 4 percentage points in the median, but by 19 to 28 in copper, TiN and AuAl₂, and in an earlier test by 38 in VN."}, "notes": ["The spectrum is that of independent particles, without local fields or spin–orbit coupling. The free electrons' damping isn't calculated, but taken as 0.1 eV. The transitions between bands are smeared by 0.1 eV, and their lifetimes, which would smooth peaks and dips, are left out.", "A reflectance is a flat surface's at normal incidence, and the colour is that of its mirror reflection in daylight. They and ε are means over polarisations. The film is free-standing and has that mean ε, and the sunlight is AM1.5G. The sphere is far smaller than the wavelength, and a value for a range is a mean over photon energy.", "The lowest plasmon is taken as the first energy at which ε₁ rises through zero with an ε₂ under 2, or under 5 if that zero is sharp. The strongest peak of energy loss can lie far higher."], "values": {"unscreened_plasma_energy_of_free_electrons_eV": 2.48, "least_unscreened_plasma_energy_over_polarisations_eV": 2.13, "polarisation_of_plasmon_and_onset": "along a", "lowest_plasmon_eV": 6.75, "interband_onset_eV": null, "reflectance_percent": {"450 nm": 51, "550 nm": 52, "633 nm": 55, "650 nm": 56}, "permittivity_at_633_nm": {"ε1": -3.9, "ε2": 16}, "interband_ε2": {"0.5 eV": 100, "0.75 eV": 51, "1 eV": 39, "1.25 eV": 29, "1.5 eV": 22, "2 eV": 15, "3 eV": 11, "5 eV": 4.9}, "plasmonic_quality_−ε1/ε2_at_633_nm": 0.25, "colour_CIELAB": {"L*": 78, "a*": 0, "b*": 2, "C*": 2}, "sunlight_absorbed_by_an_opaque_piece_percent": 39, "daylight_through_a_10_nm_film_percent": 28, "width_of_hyperbolic_range_eV": 0.0, "absorption_of_a_small_sphere_in_water_um2_per_um3": {"400 to 700 nm": 19, "700 to 1350 nm": 5.6}, "mean_interband_ε2_from_800_to_2500_nm": 43}, "structure": {"cell": {"a": 9.143, "b": 9.206, "c": 4.558}, "sites": [["Sc", "2a", 0, 0, 0], ["Sc", "4e", 0.25, 0.25, 0], ["Sc", "4j", 0, 0.2533, 0.5], ["Zr", "2b", 0.5, 0, 0], ["Zr", "4h", 0.2602, 0, 0.5]], "relaxed_in": "r²SCAN", "starting_structure": "a calculated one from the Alexandria database"}, "ground_state": {"method": "r²SCAN", "program": "dft", "energy_above_hull_meV_per_atom": 74, "magnetic_order": "none"}, "notes_on_the_results": {"notes": ["The free electrons' plasma energy is 2.48 eV (2.8 along a, 2.5 along b and 2.1 along c). The plasmon is given for light polarised along a, where the crystal conducts best. With the transitions between bands, the lowest plasmon lies at 6.75 eV, where that polarisation's ε₁ rises through zero and ε₂, with the free electrons' part, is 2.2. With such a loss a zero counts only if its width is under a fifth of its energy, and this one's width is 1.09 eV. By axis, the lowest plasmons are: 6.75 eV along a, 6.73 eV along b and 6.76 eV along c.", "Up to 8 eV, the mean ε₂ of the transitions between bands has a local peak of 6.6 at 7.4 eV. For light polarised along a, the ε₂ of the transitions between bands is already over 1 at 0.3 eV, the lowest energy that is looked at, so no onset is given. A clear window, in which it stays under 1 just above the plasmon, is looked for only where the plasmon lies under 5 eV.", "At 633 nm, depending on the polarisation, it reflects 54% along a, 57% along b and 54% along c, a contrast of 4 points by the unrounded values.", "The absorption of a small sphere of it in water has no strong, clear peak between 0.5 and 5 eV, but rises to 104 μm² per μm³ by 5 eV. The sphere's plasmon needs ε₁ near −3.5 and a small ε₂.", "The remaining notes are on the crystal's structure and ground state.", "Another structure of this formula, one from Alexandria in space group Pmm2, lies 57 meV per atom below the crystal."]}, "run_times": {"this_property": ["r²SCAN single point with independent-particle optics (8 atoms, 300 k-points, 150-point k-mesh for the optics, 141 bands, k·p interpolation between the k-points): 1.9 min on 4 vCPUs (Intel Xeon)."]}}